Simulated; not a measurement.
{"formula": "Ca3Cu2Si3", "space_group": "Cmcm", "property": "relaxed structure and formation energy", "method": {"name": "r²SCAN", "program": "dft", "known_error": "On alloys and other crystals with few anions or none in our tests, it missed measured formation enthalpies by 0.05 eV per atom and volumes by 1.5% on average. Its competing phases and elements may have used any of our builds. Put on one zero, their energies agreed within 0.13 meV per atom in nine of ten, but about one magnetic run in fifty ended in another state."}, "notes": ["A learned potential took the relaxation's first steps, and DFT finished it. No distortion of lower symmetry was looked for, except any that an order of spins or orbitals brings, so the crystal may be unstable against one.", "The hull is built from a list of measured and predicted phases of these elements, in the same method. Most of those were relaxed by a learned potential and then loosely by DFT, which in a few left the potential's cell as it was.", "In our tests the cohesive energies of 22 transition metals missed by 0.4 eV per atom on average, and a compound carries its elements' errors in proportion.", "The states at the Fermi level are averaged over about 0.1 eV.", "A label such as Ca1 counts that element's sites, in the structure's order.", "The formation energy is relative to fcc Ca, fcc Cu and diamond Si.", "Our list of phases has no other structure of this formula, so none was compared."], "values": {"formation_energy_eV_per_atom": -0.466, "energy_above_hull_meV_per_atom": 17, "cohesive_energy_eV_per_atom": 3.97, "band_gap_eV": 0.0, "states_at_fermi_level_per_eV_per_atom": 0.43, "unenhanced_sommerfeld_coefficient_mJ_per_K2_per_mol_of_atoms": 1.02, "density_g_per_cm3": 3.29, "volume_Å3_per_atom": 20.89, "magnetic_order": "none", "dimensions_of_bonding": 3, "is_polar": false, "nearest_neighbours_Å": {"Si–Si": 2.32, "Cu–Si": 2.37, "Ca–Si": 2.97, "Ca–Cu": 2.99}, "neighbours": {"Ca1": "5 Si (2 at 2.97, 2 at 3.05 and 1 at 3.16 Å), 4 Cu at 2.99 Å and 4 Ca at 3.82 Å", "Ca2": "4 Cu (2 at 3.08, 1 at 3.16 and 1 at 3.25 Å), 7 Si at 3.08 to 3.23 Å and 2 Ca at 3.82 Å", "Cu": "3 Si (2 at 2.37 and 1 at 2.42 Å) and 6 Ca at 2.99 to 3.25 Å", "Si1": "2 Cu at 2.42 Å (111° apart) and 7 Ca (2 at 3.05, 1 at 3.16 and 4 at 3.23 Å)", "Si2": "1 Si at 2.32 Å, 2 Cu at 2.37 Å and 6 Ca at 2.97 to 3.21 Å"}, "shortest_distances_of_other_pairs_Å": {"Cu–Cu": 3.99}, "lowest_mixture_of_other_formulas": [{"formula": "CaCu2Si", "space_group": "P6_3/mmc", "share_of_atoms": 0.375, "formation_energy_eV_per_atom": -0.344, "structure_is_from": "Alexandria"}, {"formula": "Ca2CuSi3", "space_group": "Fmmm", "share_of_atoms": 0.375, "formation_energy_eV_per_atom": -0.568, "structure_is_by_analogy": true}, {"formula": "Ca5Si3", "space_group": "I4/mcm", "share_of_atoms": 0.25, "formation_energy_eV_per_atom": -0.564, "structure_is_from": "the Materials Project"}], "energy_above_that_mixture_meV_per_atom": 17}, "structure": {"cell": {"a": 4.061, "b": 10.859, "c": 15.161}, "sites": [["Ca", "4c", 0, 0.0591, 0.25], ["Ca", "8f", 0, 0.3529, 0.0957], ["Cu", "8f", 0, 0.3575, 0.6185], ["Si", "4c", 0, 0.7683, 0.25], ["Si", "8f", 0, 0.0747, 0.0546]], "relaxed_in": "r²SCAN", "before_relaxation": {"source": "a calculated one from the Alexandria database", "space_group": "Cmcm", "cell": {"a": 4.112, "b": 10.833, "c": 15.122}, "sites": [["Ca", "4c", 0, 0.0674, 0.25], ["Ca", "8f", 0, 0.3577, 0.0977], ["Cu", "8f", 0, 0.3521, 0.6163], ["Si", "4c", 0, 0.776, 0.25], ["Si", "8f", 0, 0.0786, 0.0525]]}}, "notes_on_the_results": {"notes": ["The relaxed crystal is itself among the listed phases, one from Alexandria.", "No lower state came from starting with parallel or opposed spins."]}, "run_times": {"relaxation_and_ground_state": ["The learned potential PET-MAD, first guess at the structure, which DFT may not use (16 atoms): 13 s on 4 vCPUs (AMD EPYC).", "r²SCAN single point, 3 runs (16 atoms): from 17 s (180 k-points, light settings) to 24 s (40 k-points, spin-polarised) on 4 vCPUs (AMD EPYC), summing to 61 s.", "r²SCAN single point, 8 runs: from 13 s (16 atoms, 288 k-points) to 52 s (32 atoms, 90 k-points, spin-polarised, light settings) on 16 vCPUs (AMD EPYC), summing to 2.6 min.", "r²SCAN relaxation (16 atoms, 120 k-points, 6 steps): 12 s on 16 vCPUs (AMD EPYC).", "r²SCAN single point with band energies (16 atoms, 180 k-points, bands at 150 k-points): 22 s on 16 vCPUs (AMD EPYC).", "Together these used 56 vCPU-minutes."]}}